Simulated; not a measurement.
{"formula": "BaZrO3", "space_group": "Pm-3m", "property": "infrared spectrum", "method": {"name": "r²SCAN, from the harmonic vibrations at Γ and the Born charges", "program": "dft", "known_error": "In our tests of r²SCAN on 200 measured infrared and Raman lines of 41 crystals, half of the frequencies were within 1.6% and nine in ten within 7%, soft ones worst, but no intensity was compared with a measurement."}, "notes": ["By symmetry, the optical modes are 3T1u, seen in infrared spectra alone; and T2u, seen in neither.", "The lines are at their harmonic, transverse frequencies. Stability away from Γ wasn't calculated. Intensities are areas, averaged over directions and for a mole of the formula as it's written. A relative one has the largest as 100, and is null where symmetry forbids the line. Only the main shares of the kinetic energy are given. A line with no motion named may still stretch bonds.", "The remaining notes are on the crystal's structure and ground state.", "The gap in r²SCAN is typically 20 to 30% too narrow, by our tests."], "values": {"infrared_active_lines": 3, "strongest_line_cm-1": 198, "its_intensity_km_per_mol": 3335, "total_intensity_km_per_mol": 6862, "highest_polar_longitudinal_frequency_cm-1": 691, "lines": [{"frequency_cm-1": 104, "symmetry": "T1u", "relative_intensity": 41, "raman_active": false, "kinetic_energy": "Ba 45%, O 43%"}, {"frequency_cm-1": 198, "symmetry": "T1u", "relative_intensity": 100, "raman_active": false, "kinetic_energy": "Zr 54%, O 41%"}, {"frequency_cm-1": 199, "symmetry": "T2u", "relative_intensity": null, "raman_active": false, "kinetic_energy": "O 100%"}, {"frequency_cm-1": 495, "symmetry": "T1u", "relative_intensity": 65, "raman_active": false, "kinetic_energy": "O 99%", "motion": "stretches Zr–O"}]}, "structure": {"cell": {"a": 4.205}, "sites": [["Ba", "1a", 0, 0, 0], ["Zr", "1b", 0.5, 0.5, 0.5], ["O", "3c", 0, 0.5, 0.5]], "relaxed_in": "r²SCAN", "starting_structure": "a measured one from the Crystallography Open Database"}, "measured": ["The measured highest infrared-active phonon that isn't an LO mode is 516 cm⁻¹, at room temperature, by infrared reflectivity, on a single crystal (Gim et al., arXiv:2206.14042, 2022).", "A measured frequency includes anharmonicity, which a harmonic one leaves out, and a mode that the measurement doesn't see can lie higher."], "ground_state": {"method": "r²SCAN", "program": "dft", "energy_above_hull_meV_per_atom": 0, "magnetic_order": "none"}, "notes_on_the_results": {"notes": ["The measured lines, matched by symmetry and order, are from Gim et al. (PMC9228820; at 300 K).", "The Born charges, as means over directions and each element's atoms, are 2.71 for Ba, 6.01 for Zr and −2.91 for O. A flat surface's strongest phonon polariton, at which the permittivity is −1, lies at 650 cm⁻¹."]}, "run_times": {"this_property": ["r²SCAN DFPT Γ-point phonons, permittivity and Born charges with their ground state (5 atoms, 128 k-points, 128-point k-mesh for the field's response in a reduced basis): 59 s on 4 vCPUs (Intel Xeon)."]}}